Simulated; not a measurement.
{"material": "amorphous SiO₂/largely crystalline HfO₂ with an oxide layer of 75% Zr and 25% Nb", "family": "dipole layers between amorphous silica and largely crystalline hafnia", "design": {"dopant": "Nb", "codopant": "Zr", "share": 75}, "added_cations_1e14_per_cm2": {"Nb": 1.81, "Zr": 5.44}, "method": "Learned potentials made this structure. NEP89 quenched the two films, and PET-MAD relaxed them, and then, with every mass set to 25 u, melted the middle of the stack at 5000 K, held it at 3200 K for 4.5 ps, cooled it to 1400 K in 9 ps and then to 100 K, and relaxed it. r²SCAN at 500 eV (PAW, Γ point, dipole correction) then relaxed it for up to 12 steps, towards 0.12 eV/Å. Atoms tagged 0 stayed where the potentials put them, and those tagged 2 moved as one body. The undoped stacks' and crystalline oxides' values were calculated beforehand in the DFT code, with the same PAW files. A threshold shift is the vacuum step of a blank, which is the same stack with a layer of HfO₂, less this stack's.", "check_against_measurements": "This method missed its check: for six elements, differences between mean shifts were 0.32 V off, where 0.25 was allowed and predicting no change gives 0.44. That supports a large change's direction, and not its size. The other quantities are unchecked. No measured shift was compared for Nb. No measured shift was compared for Zr.", "limits": "There is no silicon channel, gate metal or fixed charge, and the layer was put at the interface by hand. The potentials have no explicit long-range electrostatics. PET-MAD's energies favour large dipoles more than r²SCAN's do, so it probably exaggerates differences between layers. The slab's free faces can set its gap. The melt's height is fixed by an assumed volume for each oxide, which the added thickness mostly repeats.", "note": "This is one small glass. Its step scatters from glass to glass by 0.6 to 1.2 V, depending on the layer, so only the mean of many is a prediction. A state's shares are as the DFT code divides it among the atoms, and another division would give other shares.", "zero_of_the_shifts": "The blank only adds HfO₂ to HfO₂, which should shift nothing, yet its vacuum step lies 0.26 ± 0.05 V from that of the stack with no layer, for an unknown cause. So the zero of these shifts is unsure by about that much, and those from the blank were mostly more negative than the measured ones. This layer's mean shift is negative from the blank and positive from the stack with no layer, so the calculation doesn't show which way it moves a threshold.", "threshold_shift_of_all_cells_V": {"mean": -0.087, "standard_error": 0.065, "cells": 128, "mean_from_the_stack_with_no_layer": 0.178}, "r2SCAN": {"vacuum_step_hafnia_less_silica_eV": -1.389, "slab_gap_eV": 3.466, "highest_filled_state_shares": {"O": 0.94, "Si": 0.01, "Hf": 0.01, "Nb": 0.0, "Zr": 0.04}, "lowest_empty_state_shares": {"O": 0.31, "Si": 0.02, "Hf": 0.0, "Nb": 0.63, "Zr": 0.04}, "threshold_shift_V": -0.238, "largest_force_left_eV_per_angstrom": 0.099, "dopants": {"Nb": {"effective_coordination_number": 4.41, "oxygen_bond_angstrom": 1.921, "share_of_its_oxygens_on_Si": 0.6, "share_of_its_oxygens_on_Hf": 0.0}, "Zr": {"effective_coordination_number": 5.54, "oxygen_bond_angstrom": 2.099, "share_of_its_oxygens_on_Si": 0.32, "share_of_its_oxygens_on_Hf": 0.46}}, "Si_O_Si_bridges": 41, "oxygens_on_one_Si": 14, "O_O_bonds": 0}, "structure_from_the_learned_potentials": {"cell_angstrom": [10.5, 10.5, 29.0], "elements": "O O O Si O Si Si Si O O O O O O Si O Si Si O O O O O O Si O Si O O Si Si Si O Si O O O Si Si O O O O O O O O Si O O O Si O Si O O O O O O Si O Si O Si O Si O Si O Si O O O O O O O Hf O O O O O O Hf Hf Hf O Hf O Hf O O Hf O O O O O O O O O O Hf O O Hf O O O O Hf O Hf Hf O O O O Hf O Hf O O Hf O O O Hf Hf O O Hf Hf Hf Hf O Hf Hf O O Hf Nb Zr Zr O O O Zr Zr O O O O O O O O Zr O O O O O Nb O Zr", "tags": "1010001111111110011110001100010101011111001110111010111000000010011100001121121121221222111112221212112112221122111122222121122111112122222122211111111111111111111111111", "positions_angstrom": [[5.791, 7.622, 11.199], [4.009, 0.845, 5.602], [1.636, 0.111, 11.91], [4.506, 9.771, 5.716], [3.148, 3.468, 6.069], [2.521, 4.906, 6.665], [2.936, 4.953, 9.562], [9.034, 2.988, 9.104], [0.62, 7.115, 15.456], [9.756, 5.583, 11.151], [2.444, 5.294, 14.308], [2.423, 2.618, 13.829], [1.407, 5.32, 9.896], [7.733, 3.251, 14.476], [7.374, 6.621, 13.553], [4.399, 2.02, 7.962], [7.486, 9.611, 5.908], [3.871, 2.056, 9.494], [1.069, 4.093, 12.249], [3.075, 0.688, 9.85], [0.184, 7.608, 12.769], [7.993, 0.663, 5.767], [10.472, 0.589, 6.151], [8.596, 8.468, 5.494], [5.364, 9.2, 11.121], [6.201, 5.01, 10.377], [9.773, 7.464, 6.05], [3.448, 8.718, 5.005], [9.188, 4.302, 8.179], [2.475, 9.907, 10.685], [3.411, 1.947, 6.664], [6.364, 4.125, 14.516], [0.634, 7.739, 5.16], [0.266, 8.211, 14.318], [2.069, 1.305, 7.322], [2.158, 0.888, 15.671], [0.429, 3.88, 14.91], [9.636, 7.135, 11.606], [0.383, 4.482, 10.846], [7.725, 2.976, 10.001], [2.666, 6.396, 5.957], [0.243, 10.16, 8.547], [9.732, 8.072, 10.244], [2.956, 3.353, 9.854], [9.37, 8.996, 14.612], [9.349, 5.873, 5.977], [5.777, 9.794, 9.663], [1.574, 4.063, 13.775], [1.682, 8.721, 9.839], [8.902, 1.745, 8.045], [5.208, 2.381, 10.295], [9.834, 4.478, 6.69], [3.907, 6.006, 10.3], [6.384, 3.383, 10.777], [10.3, 3.131, 10.135], [1.863, 9.152, 6.846], [10.144, 7.732, 7.626], [6.03, 9.548, 5.135], [9.42, 3.087, 5.885], [0.948, 4.583, 6.839], [9.185, 1.55, 6.445], [3.348, 5.159, 8.023], [5.453, 6.478, 10.079], [7.209, 9.273, 7.471], [2.166, 7.961, 5.731], [3.762, 9.187, 11.348], [0.196, 8.588, 9.03], [6.493, 2.734, 12.281], [1.078, 0.036, 7.207], [4.611, 9.432, 7.314], [5.838, 8.989, 8.269], [5.655, 7.423, 8.657], [8.941, 4.133, 16.856], [3.1, 4.255, 19.968], [1.687, 4.328, 23.942], [8.759, 2.257, 19.051], [8.332, 7.844, 20.17], [4.126, 0.819, 23.992], [10.026, 0.868, 18.306], [6.204, 6.299, 18.1], [1.722, 2.581, 21.986], [3.452, 4.247, 16.531], [1.686, 0.828, 23.939], [6.939, 7.822, 23.943], [0.61, 0.816, 20.261], [5.564, 4.322, 22.469], [0.315, 4.324, 22.467], [8.232, 6.071, 23.567], [0.608, 4.321, 20.35], [7.068, 2.769, 19.918], [3.186, 0.737, 20.058], [2.03, 6.071, 19.772], [3.295, 9.754, 17.926], [4.129, 4.321, 23.993], [5.563, 0.82, 22.47], [9.376, 0.824, 23.995], [3.195, 7.673, 16.382], [1.724, 9.572, 21.985], [8.376, 6.197, 14.77], [9.379, 4.323, 23.992], [0.584, 9.528, 18.222], [6.238, 4.828, 15.972], [9.695, 2.576, 22.177], [5.375, 8.873, 16.19], [8.304, 4.412, 20.126], [8.23, 9.571, 23.568], [9.7, 9.576, 22.179], [4.447, 2.571, 22.179], [7.021, 9.436, 19.971], [6.09, 0.873, 20.302], [6.974, 6.073, 21.984], [9.698, 6.073, 22.173], [0.573, 7.745, 20.175], [4.423, 4.208, 18.418], [5.807, 7.749, 20.335], [9.831, 4.205, 18.739], [8.229, 2.573, 23.57], [4.448, 9.57, 22.177], [6.975, 9.567, 21.986], [6.938, 4.325, 23.94], [1.688, 7.822, 23.936], [4.649, 0.835, 18.574], [1.725, 6.07, 21.98], [9.599, 8.107, 18.624], [8.234, 8.011, 16.966], [4.449, 6.07, 22.176], [0.313, 0.826, 22.469], [0.674, 2.622, 18.275], [3.329, 2.439, 18.216], [5.774, 4.444, 20.234], [1.976, 9.556, 19.742], [1.979, 2.496, 19.84], [9.38, 7.821, 23.989], [8.637, 9.961, 18.895], [0.316, 7.822, 22.464], [5.567, 7.82, 22.47], [2.98, 6.07, 23.565], [2.978, 2.572, 23.568], [4.128, 7.82, 23.993], [7.201, 6.138, 19.893], [2.98, 9.569, 23.567], [6.972, 2.571, 21.987], [6.936, 0.821, 23.94], [7.825, 5.88, 16.646], [5.833, 1.198, 13.383], [7.512, 9.129, 15.384], [2.133, 5.987, 16.232], [6.997, 0.516, 14.593], [6.039, 10.266, 12.138], [9.36, 1.089, 16.482], [4.569, 7.861, 18.065], [3.56, 2.416, 15.704], [3.54, 6.046, 18.278], [8.154, 7.124, 12.232], [6.386, 5.316, 13.376], [4.658, 0.941, 16.514], [5.743, 9.575, 18.516], [3.117, 7.905, 19.752], [5.845, 2.639, 18.342], [5.167, 2.975, 14.444], [3.584, 9.698, 15.805], [4.143, 0.503, 13.977], [8.897, 6.111, 18.474], [1.559, 9.31, 14.358], [0.967, 5.652, 18.06], [10.398, 1.366, 13.87], [1.543, 0.73, 13.736], [6.628, 7.948, 14.11], [9.37, 2.698, 15.335]]}, "structure_after_r2SCAN": {"cell_angstrom": [10.5, 10.5, 29.0], "elements": "O O O Si O Si Si Si O O O O O O Si O Si Si O O O O O O Si O Si O O Si Si Si O Si O O O Si Si O O O O O O O O Si O O O Si O Si O O O O O O Si O Si O Si O Si O Si O Si O O O O O O O Hf O O O O O O Hf Hf Hf O Hf O Hf O O Hf O O O O O O O O O O Hf O O Hf O O O O Hf O Hf Hf O O O O Hf O Hf O O Hf O O O Hf Hf O O Hf Hf Hf Hf O Hf Hf O O Hf Nb Zr Zr O O O Zr Zr O O O O O O O O Zr O O O O O Nb O Zr", "tags": "1010001111111110011110001100010101011111001110111010111000000010011100001121121121221222111112221212112112221122111122222121122111112122222122211111111111111111111111111", "positions_angstrom": [[5.726, 7.636, 11.202], [4.009, 0.845, 5.602], [1.642, 0.217, 11.828], [4.506, 9.771, 5.716], [3.148, 3.468, 6.069], [2.521, 4.906, 6.665], [2.886, 4.961, 9.547], [8.994, 2.993, 9.094], [0.618, 7.353, 15.374], [9.734, 5.649, 11.169], [2.53, 5.597, 14.079], [2.546, 2.85, 13.743], [1.342, 5.334, 9.806], [7.849, 3.494, 14.333], [7.345, 6.792, 13.424], [4.399, 2.02, 7.962], [7.486, 9.611, 5.908], [3.834, 2.071, 9.48], [1.105, 4.192, 12.176], [3.08, 0.68, 9.791], [0.187, 7.729, 12.701], [7.993, 0.663, 5.767], [10.472, 0.589, 6.151], [8.596, 8.468, 5.494], [5.343, 9.226, 11.118], [6.162, 5.043, 10.336], [9.773, 7.464, 6.05], [3.448, 8.718, 5.005], [9.188, 4.302, 8.179], [2.468, 9.929, 10.649], [3.411, 1.947, 6.664], [6.434, 4.282, 14.438], [0.634, 7.739, 5.16], [0.268, 8.423, 14.207], [2.069, 1.305, 7.322], [2.209, 1.089, 15.567], [0.618, 4.161, 14.878], [9.634, 7.221, 11.566], [0.334, 4.541, 10.814], [7.609, 2.978, 9.862], [2.666, 6.396, 5.957], [0.243, 10.16, 8.547], [9.74, 8.108, 10.194], [2.887, 3.354, 9.811], [9.369, 9.216, 14.436], [9.349, 5.873, 5.977], [5.769, 9.798, 9.655], [1.699, 4.292, 13.668], [1.703, 8.725, 9.808], [8.902, 1.745, 8.045], [5.12, 2.413, 10.366], [9.834, 4.478, 6.69], [3.857, 6.009, 10.299], [6.341, 3.429, 10.718], [10.2, 3.168, 10.19], [1.863, 9.152, 6.846], [10.144, 7.732, 7.626], [6.03, 9.548, 5.135], [9.42, 3.087, 5.885], [0.948, 4.583, 6.839], [9.185, 1.55, 6.445], [3.348, 5.159, 8.023], [5.4, 6.502, 10.07], [7.209, 9.273, 7.471], [2.166, 7.961, 5.731], [3.743, 9.223, 11.343], [0.215, 8.592, 9.004], [6.554, 2.821, 12.221], [1.078, 0.036, 7.207], [4.611, 9.432, 7.314], [5.838, 8.989, 8.269], [5.655, 7.423, 8.657], [9.065, 4.375, 16.698], [3.293, 4.5, 19.731], [1.886, 4.608, 23.716], [8.958, 2.514, 18.88], [8.518, 8.118, 19.941], [4.325, 1.099, 23.766], [10.206, 1.132, 18.096], [6.377, 6.564, 17.909], [1.921, 2.862, 21.759], [3.534, 4.528, 16.333], [1.885, 1.108, 23.712], [7.138, 8.103, 23.716], [0.799, 1.088, 20.035], [5.762, 4.602, 22.242], [0.514, 4.605, 22.24], [8.431, 6.352, 23.34], [0.802, 4.594, 20.138], [7.248, 3.035, 19.691], [3.377, 1.025, 19.856], [2.227, 6.341, 19.567], [3.453, 10.005, 17.788], [4.328, 4.601, 23.766], [5.762, 1.101, 22.244], [9.575, 1.104, 23.768], [3.224, 7.938, 16.252], [1.923, 9.853, 21.758], [8.407, 6.404, 14.6], [9.578, 4.603, 23.766], [0.762, 9.794, 17.995], [6.348, 4.99, 15.899], [9.894, 2.856, 21.95], [5.432, 9.04, 16.042], [8.481, 4.678, 19.918], [8.429, 9.851, 23.342], [9.899, 9.856, 21.952], [4.646, 2.851, 21.953], [7.216, 9.712, 19.741], [6.28, 1.145, 20.082], [7.172, 6.354, 21.757], [9.897, 6.354, 21.947], [0.754, 8.026, 19.957], [4.614, 4.493, 18.178], [5.993, 8.032, 20.105], [10.01, 4.468, 18.548], [8.428, 2.853, 23.343], [4.647, 9.85, 21.95], [7.174, 9.848, 21.759], [7.137, 4.605, 23.713], [1.887, 8.102, 23.71], [4.836, 1.094, 18.375], [1.923, 6.35, 21.754], [9.779, 8.37, 18.385], [8.329, 8.254, 16.798], [4.648, 6.351, 21.95], [0.511, 1.107, 22.243], [0.861, 2.893, 18.052], [3.505, 2.692, 17.957], [5.957, 4.717, 20.008], [2.151, 9.823, 19.529], [2.168, 2.765, 19.611], [9.579, 8.101, 23.763], [8.834, 10.227, 18.682], [0.514, 8.102, 22.238], [5.766, 8.1, 22.243], [3.178, 6.35, 23.338], [3.177, 2.853, 23.341], [4.327, 8.1, 23.767], [7.396, 6.412, 19.685], [3.179, 9.85, 23.34], [7.171, 2.852, 21.76], [7.134, 1.102, 23.713], [7.951, 6.106, 16.489], [5.819, 1.322, 13.27], [7.515, 9.319, 15.227], [2.21, 6.234, 16.02], [7.01, 0.715, 14.481], [6.02, 10.318, 12.106], [9.483, 1.372, 16.302], [4.734, 8.129, 17.894], [3.61, 2.632, 15.633], [3.744, 6.317, 18.108], [8.126, 7.278, 12.102], [6.371, 5.473, 13.295], [4.76, 1.129, 16.318], [5.943, 9.86, 18.284], [3.293, 8.174, 19.587], [6.014, 2.894, 18.122], [5.253, 3.122, 14.383], [3.613, 9.903, 15.667], [4.089, 0.677, 13.809], [9.084, 6.372, 18.274], [1.547, 9.531, 14.258], [1.14, 5.92, 17.875], [10.524, 1.671, 13.714], [1.635, 0.944, 13.613], [6.615, 8.125, 13.97], [9.502, 2.975, 15.178]]}, "run_times": ["melt and quench of 2 cells with the learned potential PET-MAD, 64 runs (169 atoms): 2,537 to 5,374 s each on 4 vCPUs (AMD EPYC, Intel Xeon).", "r²SCAN relaxation, 128 runs (169 atoms): 93 to 1,081 s each on 16 vCPUs (AMD EPYC, Intel Xeon).", "HSE06 single point, 4 runs (169 atoms): 486 to 819 s each on 16 vCPUs (AMD EPYC, Intel Xeon)."]}